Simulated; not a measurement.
{"material": "amorphous SiO₂/largely crystalline HfO₂ with an oxide layer of 75% Zr and 25% Pb", "family": "dipole layers between amorphous silica and largely crystalline hafnia", "design": {"dopant": "Zr", "codopant": "Pb", "share": 25}, "added_cations_1e14_per_cm2": {"Pb": 1.81, "Zr": 5.44}, "method": "Learned potentials made this structure. NEP89 quenched the two films, and PET-MAD relaxed them, and then, with every mass set to 25 u, melted the middle of the stack at 5000 K, held it at 3200 K for 4.5 ps, cooled it to 1400 K in 9 ps and then to 100 K, and relaxed it. r²SCAN at 500 eV (PAW, Γ point, dipole correction) then relaxed it for up to 12 steps, towards 0.12 eV/Å. Atoms tagged 0 stayed where the potentials put them, and those tagged 2 moved as one body. The undoped stacks' and crystalline oxides' values were calculated beforehand in the DFT code, with the same PAW files. A threshold shift is the vacuum step of a blank, which is the same stack with a layer of HfO₂, less this stack's.", "check_against_measurements": "This method missed its check: for six elements, differences between mean shifts were 0.32 V off, where 0.25 was allowed and predicting no change gives 0.44. That supports a large change's direction, and not its size. The other quantities are unchecked. No measured shift was compared for Pb. No measured shift was compared for Zr.", "limits": "There is no silicon channel, gate metal or fixed charge, and the layer was put at the interface by hand. The potentials have no explicit long-range electrostatics. PET-MAD's energies favour large dipoles more than r²SCAN's do, so it probably exaggerates differences between layers. The slab's free faces can set its gap. The melt's height is fixed by an assumed volume for each oxide, which the added thickness mostly repeats.", "note": "This is one small glass. Its step scatters from glass to glass by 0.6 to 1.2 V, depending on the layer, so only the mean of many is a prediction. A state's shares are as the DFT code divides it among the atoms, and another division would give other shares.", "zero_of_the_shifts": "The blank only adds HfO₂ to HfO₂, which should shift nothing, yet its vacuum step lies 0.26 ± 0.05 V from that of the stack with no layer, for an unknown cause. So the zero of these shifts is unsure by about that much, and those from the blank were mostly more negative than the measured ones. This layer's mean shift is negative from the blank and positive from the stack with no layer, so the calculation doesn't show which way it moves a threshold.", "threshold_shift_of_all_cells_V": {"mean": -0.246, "standard_error": 0.059, "cells": 128, "mean_from_the_stack_with_no_layer": 0.019}, "r2SCAN": {"vacuum_step_hafnia_less_silica_eV": -1.019, "slab_gap_eV": 4.236, "highest_filled_state_shares": {"O": 0.81, "Si": 0.01, "Hf": 0.01, "Zr": 0.01, "Pb": 0.15}, "lowest_empty_state_shares": {"O": 0.38, "Si": 0.01, "Hf": 0.22, "Zr": 0.25, "Pb": 0.13}, "threshold_shift_V": -0.364, "largest_force_left_eV_per_angstrom": 0.072, "dopants": {"Pb": {"effective_coordination_number": 3.6, "oxygen_bond_angstrom": 2.376, "share_of_its_oxygens_on_Si": 0.5, "share_of_its_oxygens_on_Hf": 0.62}, "Zr": {"effective_coordination_number": 5.74, "oxygen_bond_angstrom": 2.101, "share_of_its_oxygens_on_Si": 0.12, "share_of_its_oxygens_on_Hf": 0.79}}, "Si_O_Si_bridges": 45, "oxygens_on_one_Si": 6, "O_O_bonds": 0}, "structure_from_the_learned_potentials": {"cell_angstrom": [10.5, 10.5, 29.0], "elements": "O O O O O O O O Si O Si O O O Si O Si O O Si O Si O O Si Si Si O O O Si O O O Si O Si O O O Si O O O O O O O O Si Si Si Si O Si O O O O Si O O Si O Si O Si O O O Si Si Hf O O Hf Hf O O O O Hf O O O O O Hf O Hf O O O O Hf O O Hf O Hf O Hf O O O O O O Hf O O O O Hf Hf Hf O Hf O O Hf O O O Hf O Hf O O O Hf Hf O O Hf O Hf O O O Hf O Hf O Zr Zr Zr Pb O O O O O Zr O O O Zr Zr O O O O O O Pb", "tags": "0010101011011011001010000001111001010101011010001010001011110011101010112121222212122121111211212112121222112222121121221121221221221121111212111111111111111111111111", "positions_angstrom": [[5.346, 7.885, 5.321], [6.791, 5.822, 5.721], [9.975, 6.993, 11.22], [0.037, 2.566, 6.537], [1.561, 2.376, 18.398], [3.437, 4.273, 7.956], [5.153, 4.074, 10.89], [1.665, 0.792, 5.568], [4.34, 7.895, 12.064], [7.201, 0.125, 10.293], [1.586, 2.216, 6.331], [5.176, 1.643, 12.073], [1.673, 10.071, 10.012], [2.336, 8.826, 7.067], [8.364, 0.042, 9.136], [1.675, 3.374, 9.676], [7.77, 0.373, 6.169], [4.191, 5.452, 5.697], [4.772, 2.609, 14.565], [1.474, 7.513, 7.543], [2.216, 10.405, 14.724], [8.383, 5.905, 5.991], [7.542, 0.557, 7.765], [5.347, 9.317, 7.517], [9.937, 8.491, 5.781], [5.214, 8.133, 8.632], [2.143, 9.734, 5.706], [9.852, 4.91, 9.623], [5.302, 9.192, 11.682], [3.895, 8.604, 9.385], [0.377, 0.395, 10.608], [5.153, 6.782, 7.716], [8.458, 3.424, 7.856], [4.55, 8.205, 16.464], [2.932, 2.97, 8.77], [6.817, 7.568, 20.264], [5.375, 6.476, 6.119], [7.88, 8.494, 11.714], [8.534, 5.994, 7.616], [2.795, 8.107, 11.537], [9.028, 3.075, 6.358], [0.751, 1.733, 11.49], [7.253, 5.186, 9.857], [8.937, 9.77, 5.87], [0.983, 4.667, 11.707], [9.098, 7.178, 5.244], [3.725, 9.862, 5.265], [1.899, 6.135, 6.764], [9.002, 8.996, 9.427], [8.52, 4.809, 8.726], [6.658, 9.196, 10.844], [2.922, 4.879, 6.525], [5.168, 9.394, 5.888], [10.449, 7.977, 7.235], [9.348, 8.468, 10.958], [0.84, 8.941, 5.002], [6.486, 8.188, 9.579], [2.97, 3.02, 11.982], [5.115, 6.642, 11.285], [1.539, 3.203, 11.271], [6.382, 10.398, 5.455], [2.355, 1.893, 7.717], [2.432, 8.608, 10.033], [4.012, 2.198, 9.694], [5.662, 1.622, 13.66], [8.192, 1.866, 5.661], [4.378, 2.707, 11.207], [2.261, 3.598, 5.733], [1.607, 7.49, 9.169], [8.988, 4.465, 5.506], [10.078, 5.328, 11.184], [6.13, 5.318, 11.11], [3.975, 2.408, 23.573], [6.802, 0.707, 20.253], [2.686, 4.162, 23.943], [5.573, 4.178, 18.71], [1.31, 4.16, 22.473], [0.188, 9.411, 22.177], [7.967, 5.904, 21.983], [7.962, 9.405, 21.982], [9.28, 9.527, 14.62], [3.972, 9.408, 23.574], [4.123, 4.166, 20.131], [5.441, 5.909, 22.176], [5.126, 7.658, 23.994], [4.106, 0.52, 19.517], [2.714, 9.409, 21.991], [4.062, 9.54, 15.064], [6.912, 2.558, 18.289], [8.561, 9.283, 16.471], [9.345, 9.468, 18.346], [7.932, 7.657, 23.935], [7.558, 0.622, 16.657], [1.563, 5.925, 18.385], [1.309, 7.661, 22.475], [1.666, 7.635, 20.354], [2.681, 0.659, 23.945], [2.896, 9.408, 19.888], [6.511, 9.384, 18.387], [3.978, 5.908, 23.571], [10.219, 9.729, 11.596], [6.561, 4.16, 22.468], [1.638, 0.688, 20.355], [10.372, 7.661, 23.998], [5.128, 4.159, 23.996], [2.684, 7.662, 23.947], [9.523, 2.305, 18.31], [1.643, 4.151, 20.306], [9.22, 9.408, 23.566], [2.717, 5.912, 21.99], [0.19, 2.411, 22.177], [5.436, 9.411, 22.178], [7.293, 7.677, 16.411], [9.222, 2.41, 23.567], [5.601, 7.522, 17.933], [8.192, 2.357, 19.916], [5.124, 0.66, 23.998], [3.005, 2.407, 19.806], [7.93, 0.661, 23.931], [10.37, 0.66, 23.995], [8.168, 5.941, 19.934], [10.364, 0.531, 16.564], [7.933, 4.162, 23.944], [7.042, 5.721, 18.118], [6.553, 0.66, 22.466], [7.964, 2.418, 21.983], [7.978, 9.388, 19.902], [0.193, 5.912, 22.182], [10.375, 4.158, 23.997], [9.345, 0.63, 20.175], [1.307, 0.66, 22.473], [9.222, 5.908, 23.569], [9.907, 7.585, 16.685], [4.37, 2.632, 18.12], [6.556, 7.66, 22.465], [4.452, 5.772, 18.182], [3.003, 5.965, 19.766], [9.339, 7.714, 20.104], [9.081, 4.49, 12.1], [2.716, 2.406, 21.991], [8.671, 5.794, 16.535], [5.438, 2.411, 22.178], [5.705, 0.814, 18.104], [9.336, 4.094, 20.113], [0.286, 4.147, 18.645], [8.004, 4.065, 13.685], [0.24, 7.647, 18.591], [7.054, 7.472, 13.933], [8.588, 5.952, 14.523], [9.562, 5.893, 18.476], [9.741, 0.876, 9.505], [7.165, 2.242, 13.595], [4.275, 7.933, 13.667], [0.206, 0.39, 14.647], [9.735, 2.177, 14.586], [7.649, 3.958, 15.804], [10.02, 4.212, 16.697], [0.281, 0.627, 18.71], [8.733, 2.351, 16.372], [6.683, 5.238, 12.645], [6.808, 4.204, 20.343], [1.497, 9.402, 18.417], [4.437, 0.416, 16.613], [5.497, 0.062, 14.134], [4.106, 7.883, 19.435], [3.182, 2.259, 15.954]]}, "structure_after_r2SCAN": {"cell_angstrom": [10.5, 10.5, 29.0], "elements": "O O O O O O O O Si O Si O O O Si O Si O O Si O Si O O Si Si Si O O O Si O O O Si O Si O O O Si O O O O O O O O Si Si Si Si O Si O O O O Si O O Si O Si O Si O O O Si Si Hf O O Hf Hf O O O O Hf O O O O O Hf O Hf O O O O Hf O O Hf O Hf O Hf O O O O O O Hf O O O O Hf Hf Hf O Hf O O Hf O O O Hf O Hf O O O Hf Hf O O Hf O Hf O O O Hf O Hf O Zr Zr Zr Pb O O O O O Zr O O O Zr Zr O O O O O O Pb", "tags": "0010101011011011001010000001111001010101011010001010001011110011101010112121222212122121111211212112121222112222121121221121221221221121111212111111111111111111111111", "positions_angstrom": [[5.346, 7.885, 5.321], [6.791, 5.822, 5.721], [9.964, 6.948, 11.214], [0.037, 2.566, 6.537], [1.843, 2.225, 18.345], [3.437, 4.273, 7.956], [5.243, 3.984, 10.973], [1.665, 0.792, 5.568], [4.377, 7.826, 12.056], [7.214, 0.1, 10.291], [1.586, 2.216, 6.331], [5.143, 1.514, 12.034], [1.705, 10.049, 10.018], [2.336, 8.826, 7.067], [8.37, 0.02, 9.129], [1.673, 3.347, 9.679], [7.77, 0.373, 6.169], [4.191, 5.452, 5.697], [4.91, 2.509, 14.515], [1.474, 7.513, 7.543], [2.415, 10.319, 14.707], [8.383, 5.905, 5.991], [7.542, 0.557, 7.765], [5.347, 9.317, 7.517], [9.937, 8.491, 5.781], [5.214, 8.133, 8.632], [2.143, 9.734, 5.706], [9.882, 4.913, 9.58], [5.311, 9.132, 11.655], [3.898, 8.594, 9.379], [0.395, 0.362, 10.593], [5.153, 6.782, 7.716], [8.458, 3.424, 7.856], [4.79, 8.075, 16.433], [2.932, 2.97, 8.77], [7.114, 7.425, 20.225], [5.375, 6.476, 6.119], [7.899, 8.47, 11.695], [8.534, 5.994, 7.616], [2.825, 8.05, 11.537], [9.028, 3.075, 6.358], [0.77, 1.696, 11.48], [7.275, 5.158, 9.858], [8.937, 9.77, 5.87], [1.01, 4.647, 11.697], [9.098, 7.178, 5.244], [3.725, 9.862, 5.265], [1.899, 6.135, 6.764], [8.999, 8.967, 9.4], [8.52, 4.809, 8.726], [6.672, 9.166, 10.835], [2.922, 4.879, 6.525], [5.168, 9.394, 5.888], [10.449, 7.977, 7.235], [9.356, 8.43, 10.928], [0.84, 8.941, 5.002], [6.498, 8.17, 9.561], [2.988, 2.986, 11.968], [5.138, 6.57, 11.27], [1.55, 3.172, 11.273], [6.382, 10.398, 5.455], [2.355, 1.893, 7.717], [2.449, 8.578, 10.046], [4.029, 2.212, 9.677], [5.747, 1.508, 13.578], [8.192, 1.866, 5.661], [4.399, 2.647, 11.208], [2.261, 3.598, 5.733], [1.613, 7.477, 9.168], [8.988, 4.465, 5.506], [10.1, 5.284, 11.151], [6.176, 5.266, 11.134], [4.289, 2.262, 23.524], [7.096, 0.573, 20.196], [3.0, 4.015, 23.894], [5.845, 4.039, 18.675], [1.624, 4.013, 22.424], [0.502, 9.264, 22.128], [8.281, 5.757, 21.934], [8.276, 9.259, 21.933], [9.488, 9.391, 14.566], [4.286, 9.262, 23.525], [4.409, 4.018, 20.096], [5.755, 5.763, 22.126], [5.44, 7.512, 23.945], [4.386, 0.366, 19.464], [3.028, 9.262, 21.942], [4.234, 9.428, 15.056], [7.201, 2.426, 18.226], [8.82, 9.138, 16.427], [9.619, 9.327, 18.297], [8.246, 7.51, 23.886], [7.792, 0.472, 16.622], [1.838, 5.774, 18.315], [1.623, 7.515, 22.426], [1.947, 7.484, 20.293], [2.995, 0.512, 23.896], [3.167, 9.265, 19.837], [6.765, 9.24, 18.358], [4.292, 5.762, 23.522], [10.244, 9.679, 11.56], [6.875, 4.013, 22.419], [1.924, 0.541, 20.299], [10.686, 7.514, 23.949], [5.442, 4.012, 23.947], [2.998, 7.515, 23.898], [9.804, 2.161, 18.271], [1.926, 4.013, 20.24], [9.534, 9.262, 23.517], [3.032, 5.766, 21.941], [0.504, 2.264, 22.128], [5.75, 9.264, 22.129], [7.536, 7.55, 16.368], [9.536, 2.263, 23.518], [5.853, 7.386, 17.887], [8.478, 2.213, 19.867], [5.438, 0.513, 23.949], [3.288, 2.254, 19.754], [8.244, 0.515, 23.882], [10.685, 0.513, 23.946], [8.453, 5.802, 19.882], [10.597, 0.399, 16.506], [8.247, 4.015, 23.895], [7.31, 5.588, 18.067], [6.868, 0.514, 22.417], [8.278, 2.271, 21.934], [8.258, 9.246, 19.853], [0.507, 5.765, 22.133], [10.689, 4.011, 23.948], [9.64, 0.486, 20.134], [1.621, 0.514, 22.424], [9.536, 5.761, 23.52], [10.149, 7.442, 16.627], [4.65, 2.488, 18.085], [6.87, 7.514, 22.416], [4.717, 5.628, 18.152], [3.27, 5.815, 19.711], [9.63, 7.573, 20.051], [9.115, 4.37, 12.008], [3.03, 2.26, 21.942], [8.905, 5.661, 16.483], [5.752, 2.264, 22.129], [5.986, 0.674, 18.043], [9.627, 3.954, 20.064], [0.551, 4.01, 18.591], [8.09, 3.947, 13.637], [0.514, 7.504, 18.532], [7.192, 7.362, 13.923], [8.74, 5.82, 14.474], [9.837, 5.753, 18.418], [9.755, 0.841, 9.493], [7.235, 2.152, 13.428], [4.36, 7.845, 13.656], [0.385, 0.276, 14.586], [9.847, 2.024, 14.535], [7.832, 3.811, 15.757], [10.224, 4.066, 16.644], [0.553, 0.481, 18.66], [8.943, 2.232, 16.358], [6.775, 5.222, 12.655], [7.102, 4.06, 20.291], [1.779, 9.259, 18.356], [4.659, 0.292, 16.583], [5.634, -0.046, 14.078], [4.381, 7.745, 19.389], [3.364, 2.114, 15.943]]}, "run_times": ["melt and quench of 2 cells with the learned potential PET-MAD, 64 runs (166 atoms): 2,293 to 5,320 s each on 4 vCPUs (AMD EPYC, Intel Xeon).", "r²SCAN relaxation, 128 runs (166 atoms): 128 to 1,080 s each on 16 vCPUs (AMD EPYC, Intel Xeon).", "HSE06 single point, 4 runs (166 atoms): 468 to 737 s each on 16 vCPUs (AMD EPYC, Intel Xeon)."]}